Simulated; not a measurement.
{"formula": "CaHgSn", "space_group": "P6_3mc", "property": "electric field gradients and quadrupole couplings", "method": {"name": "r²SCAN", "program": "dft", "known_error": "These runs use's own PAW data, which differ from the ground state's."}, "notes": ["The gradients are for atoms at rest. Vzz is the tensor's principal value of largest size. A coupling is the size of eQVzz/h, for the isotope's tabulated quadrupole moment Q (Stone, IAEA, INDC(NDS)-0833, 2021).", "Spin–orbit coupling is left out, which can move the gradients at and beside Hg and Sn. In our tests it moved some heavy elements' by next to nothing, and Bi's in Bi₂Se₃ by over half.", "We haven't compared a gradient at Hg with measurement, so the known error doesn't cover it."], "caution": "Some of these results are doubtful; see the notes after them.", "values": {"sites": {"Ca": {"Vzz_1e21_V_per_m2": 0.36, "asymmetry": 0.0, "isotope": "43Ca", "quadrupole_coupling_size_MHz": 0.353, "highest_NQR_line_MHz": 0.076}, "Hg": {"Vzz_1e21_V_per_m2": 9.32, "asymmetry": 0.0, "Vzz_axis": "along c (towards a neighbouring Sn)", "isotope": "201Hg", "quadrupole_coupling_size_MHz": 87.2, "highest_NQR_line_MHz": 43.6}, "Sn": {"Vzz_1e21_V_per_m2": 3.91, "asymmetry": 0.0}}}, "structure": {"cell": {"a": 4.834, "c": 7.809}, "sites": [["Ca", "2a", 0, 0, 0], ["Hg", "2b", "1/3", "2/3", 0.1854], ["Sn", "2b", "1/3", "2/3", 0.7873]], "relaxed_in": "r²SCAN", "starting_structure": "a calculated one from the Materials Project"}, "ground_state": {"method": "r²SCAN", "program": "dft", "energy_above_hull_meV_per_atom": 0, "magnetic_order": "none"}, "notes_on_the_results": {"notes": ["At Ca and Sn, a coarser mesh of k-points may change the gradient by up to a quarter, or by 0.04 × 10²¹ V/m² where it is small."]}, "run_times": {"this_property": ["r²SCAN single point with electric field gradients (6 atoms, 3,179 k-points): 89 s on 4 vCPUs (Intel Xeon).", "r²SCAN single point with electric field gradients on a coarser k-mesh as a check (6 atoms, 1,352 k-points): 32 s on 4 vCPUs (Intel Xeon).", "Together these used 8.1 vCPU-minutes."]}}